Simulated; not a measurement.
{"step": "Si2H6* → SiH3SiH2* + H*", "covered_by": "N(CH3)2*, 6 in the cell, or 3.9 a nm²", "face": "NbSi₂(10-12)", "about": "Part of a network of reactions for the thermal atomic layer deposition of NbSi2 on itself. The slab was cut from the crystal at rev-vdW-DF2's lattice (a = 4.810, c = 6.607 Å), and is 7.6 Å thick, with its lowest 52% of atoms held and Si outermost. In rev-vdW-DF2 it had the lowest surface energy, by only 1 to 3%, of 24 endings of 6 low-index faces that aren't polar, each in its smallest cell, at chemical potentials midway between those of the film's equilibria with its two neighbouring solids. In rev-vdW-DF2's tests of this slab with Cl, CO and an adatom, a finer k-mesh than the energies' moved an energy of adsorption by up to 0.006 eV (0.5%), a wider cell (where the site was the same) by 0.01 eV (1.0%), and more held layers by 0.03 eV (2.5%), where the percentages are of those energies' mean size.", "method": "Plane-wave PAW DFT in our DFT code. rev-vdW-DF2 made the structures and vibrations, from starts that learned potentials proposed, and r²SCAN+rVV10, optB88-vdW and RPBE are single points on those structures. optB88-vdW is close kin to rev-vdW-DF2, so their agreement shows little. RPBE has no dispersion, so it binds large fragments too weakly, to the slab and to each other. A star marks what is adsorbed. Energies are electronic, with no zero-point energy unless they say so. PET-MAD ran with D3 dispersion. The slab is Nb27Si60, with its lowest 45 atoms held, in a cell of 1.53 nm² by 25 Å, with a dipole correction. Its k-mesh is 2×2 shifted for structures and 3×3 shifted for energies, which are extrapolated from a Gaussian smearing of 0.2 eV. Each energy had a search for lower electronic states. rev-vdW-DF2's also tested for a magnet, and the other methods have spin only where it found one. In a bond or a structure the slab's atoms are marked (s) and the layer's (l), and z is from the slab's highest atom under the layer alone. Atoms count as bonded within 1.22 times the sum of their covalent radii plus 0.1 Å, and hollows of different stacking aren't told apart. Wavenumbers are with the slab held still, so by the reduced mass the stretch of a bond to one of its atoms is too low, by up to about half where that atom is much the lighter. The layer is held still too, so the stretch of a heavy atom's bond to one of its light atoms can be several times too low. The layer's copies are spectators, and whatever the equation names is added to them. Every structure has that same count, which stay whole on the slab but are arranged anew, and its energy is taken against the layer alone, as its own search arranged it, which needn't be the lowest way. What is added can squeeze the spectators into the rest of a small cell, which can cost more than on a wide face at this coverage. Only a metal atom that is added, bare or in a complex, may bond to spectators, and not if one of its ligands is their like. Any other bond to one counts as another species, and so as another step. Whether such a layer would form, or last at a process's temperature, isn't tested here. Each reactant and product is at its lowest found, in a cell of its own with the whole layer. But Si2H6* was sought by landing the free molecule, so a lower form may lie behind a barrier. A path may pass through such a form, and the values still count from the given one.", "the_layer_alone_in_rev-vdW-DF2": {"copies_by_their_bonds": {"N to 1 Nb and 1 Si": 3, "N to 1 Si": 3}}, "search": "The learned potential PET-MAD began 18 scans and 40 guesses with the bonds half made, tried tops in 64 further arrangements of the spectators, and refined the lowest. DFT tried 2 of its lowest paths, and a lower one may exist. Moves between sites, of the spectators too, are taken to be faster than the step.", "known_errors": ["Against 15 barriers of small molecules on Ru, Rh, Ir and NiAl, derived from measurements (three are those of functionals that match molecular beams, one of them RPBE), the mean absolute error was 0.41 eV (46% of the mean size) in rev-vdW-DF2, 0.50 (55%) in r²SCAN+rVV10, 0.35 (39%) in optB88-vdW and 0.16 (18%) in RPBE. On average rev-vdW-DF2 put the 7 from the gas 0.56 eV (77%) too low, the 5 splittings on the surface 0.29 eV (31%) too low and the 3 recombinations 0.28 eV (22%) too high. In rev-vdW-DF2, 29 differences between them of over 0.2 eV (0.87 on average) were 58% off, and 86% had the right sign. So rev-vdW-DF2 missed our pass mark (0.2 eV and 25%, with differences under 50% off and 85% right in sign). RPBE met it. Trends between faces are barely tested. No measured case had a halogen, a precursor or a large ligand, or was on Mo or a silicide.", "That check is of clean faces. Among spectators only two values were checked, water's binding among O on Ru and CO's barrier to burning among O on Rh (with 0.44 of a layer, against the measured 0.5), and the mean absolute error was 0.18 eV (20% of the mean size) in rev-vdW-DF2, 0.33 (37%) in r²SCAN+rVV10, 0.18 (21%) in optB88-vdW and 0.27 (30%) in RPBE. These are too few for a pass.", "A lower arrangement may exist. A fragment that is no step's reactant has seldom had such a start.", "Of 161 random states and tops on covered faces, a search twice as long from another seed found one lower by over 0.1 eV for 29 (18%), by 1.12 eV at most, and only a higher one for 25. It found one for 1 of the 2 that had none.", "In 14 random cases with no spin in the narrower cells, VASP's r²SCAN+rVV10 gave the saddles' heights over their two ends within 0.008 eV of this program's on average (1.0% of their mean size), and 0.04 eV at worst."], "outcome": "The top is a saddle that was converged on DFT's forces, with a negative curvature along its mode. DFT relaxations from its two sides gave the structures before and after it. Those could stop at 0.05 eV/Å, so either may be a shelf and no true minimum.", "top_above_the_reactants_eV": {"covered": {"rev-vdW-DF2": 0.02, "r²SCAN+rVV10": 0.0, "optB88-vdW": 0.02, "RPBE": 0.02, "range": "0.02 eV, of values near zero (0.02 eV without RPBE)"}, "clean": {"rev-vdW-DF2": 0.0, "r²SCAN+rVV10": 0.0, "optB88-vdW": 0.01, "RPBE": 0.01}}, "top_above_the_free_molecule_eV": {"covered": {"rev-vdW-DF2": -0.31, "r²SCAN+rVV10": -0.39, "optB88-vdW": -0.2, "RPBE": 1.04, "range": "1.43 eV, 295% of their mean size (0.19 eV without RPBE)", "signs": "differ, but only by RPBE's"}, "clean": {"rev-vdW-DF2": -0.98, "r²SCAN+rVV10": -1.0, "optB88-vdW": -0.81, "RPBE": -0.13}}, "top_above_the_products_eV": {"covered": {"rev-vdW-DF2": 1.0, "r²SCAN+rVV10": 1.23, "optB88-vdW": 0.9, "RPBE": 0.85, "range": "0.38 eV, 38% of their mean size (0.33 eV without RPBE)"}, "clean": {"rev-vdW-DF2": 1.02, "r²SCAN+rVV10": 1.2, "optB88-vdW": 0.78, "RPBE": 0.79}}, "reaction_energy_eV": {"covered": {"rev-vdW-DF2": -0.99, "r²SCAN+rVV10": -1.23, "optB88-vdW": -0.88, "RPBE": -0.83, "range": "0.40 eV, 41% of their mean size (0.35 eV without RPBE)", "signs": "agree"}, "clean": {"rev-vdW-DF2": -1.02, "r²SCAN+rVV10": -1.2, "optB88-vdW": -0.77, "RPBE": -0.79}}, "rise_of_the_top_from_the_clean_face_eV": {"rev-vdW-DF2": 0.66, "r²SCAN+rVV10": 0.61, "optB88-vdW": 0.6, "RPBE": 1.16, "range": "0.56 eV, 74% of their mean size (0.06 eV without RPBE)", "signs": "agree"}, "entrance": {"about": "A rough estimate of what it costs to get through the layer. PET-MAD pressed the molecule through the layer onto the slab and lifted it off in several ways, and DFT relaxed only the highest point of the lowest one or two, with the height of its centre held and springs that keep its bonds from stretching far, which can raise it. A point whose layer then moved by over 0.8 Å is passed over, so the easiest way in may be lower. It lay 2.9 Å from the slab. That is no saddle, it includes any rearranging of the layer, and the factor has no entropy. The layer moved by up to 0.3 Å in that relaxation, so a point further in may lie higher.", "above_the_free_molecule_eV": {"rev-vdW-DF2": 0.13, "r²SCAN+rVV10": 0.03, "optB88-vdW": 0.04, "RPBE": 1.28, "range": "1.25 eV, 338% of their mean size (0.10 eV without RPBE)", "signs": "too near zero to tell"}, "°C": [200, 300, 400], "log10_Boltzmann_factor": {"rev-vdW-DF2": [-1.4, -1.2, -1.0], "r²SCAN+rVV10": [-0.3, -0.3, -0.2], "optB88-vdW": [-0.4, -0.4, -0.3], "RPBE": [-13.6, -11.2, -9.6], "range": [13.3, 10.9, 9.4], "range_without_RPBE": [1.1, 0.9, 0.8]}}, "rates": {"about": "By transition-state theory, at kT/h over the highest in free energy of the top and the two sides, with no tunnelling, diffusion or count of equivalent paths. Where two fragments meet, a constant is per site, and is to be multiplied by both coverages. The adsorbate's atoms vibrate harmonically on a rigid slab, with imaginary modes and those under 50 cm⁻¹ raised to that, which understates the entropy of what is loosely bound. They leave out the layer's own vibrations and the entropy of its arrangements.", "°C": [200, 300, 400], "forward": {"rev-vdW-DF2_zero_point_change_to_the_top_eV": -0.03, "rev-vdW-DF2_prefactor_over_the_top_at_300_°C_per_s": "8.4e+12", "log10_rate_constant_per_s": {"rev-vdW-DF2": [13.0, 13.0, 13.0], "r²SCAN+rVV10": [13.0, 13.1, 13.1], "optB88-vdW": [13.0, 13.0, 13.0], "RPBE": [12.9, 13.0, 13.0], "range": [0.1, 0.1, 0.1], "range_without_RPBE": [0.0, 0.1, 0.1]}}, "backward": {"rev-vdW-DF2_zero_point_change_to_the_top_eV": 0.0, "rev-vdW-DF2_prefactor_over_the_top_at_300_°C_per_s": "7.8e+13", "log10_rate_constant_per_s": {"rev-vdW-DF2": [3.1, 5.0, 6.4], "r²SCAN+rVV10": [0.5, 3.0, 4.7], "optB88-vdW": [4.2, 5.9, 7.2], "RPBE": [4.7, 6.4, 7.6], "range": [4.2, 3.4, 2.9], "range_without_RPBE": [3.7, 2.9, 2.5]}}, "from_the_gas": {"about": "Of an ideal gas that is trapped at every collision, and then either leaves or takes this step, on 15 sites a nm². It assumes a free way to where the path begins, which may be a ready hole in the layer, so the real chance may be orders of magnitude lower, as by the entrance's factor.", "collisions_per_site_and_s_at_10_Pa": [10000.0, 9300.0, 8600.0], "log10_chance_per_collision_if_the_way_in_is_free": {"rev-vdW-DF2": [-0.7, -1.1, -1.4], "r²SCAN+rVV10": [-0.2, -0.6, -0.9], "optB88-vdW": [-1.7, -2.0, -2.2], "RPBE": [-14.9, -12.9, -11.5], "range": [14.7, 12.3, 10.6], "range_without_RPBE": [1.5, 1.4, 1.3]}}}, "in_rev-vdW-DF2": {"apart": {"Si2H6*": "Si to 2 Nb and 1 Si; H to 1 Nb (×2)", "H*": "H to 1 Nb and 1 Si", "SiH3SiH2*": "Si to 1 Nb and 2 Si; H to 1 Nb (×2); Si to 1 Nb and 1 Si"}, "along_the_path": {"before": {"eV_against_the_top_on_the_structures_mesh": 0.0, "parting_Si5–H8_Å": 1.83, "bonded": "Si to 2 Nb and 1 Si; H to 1 Nb (×2)"}, "top": {"eV_against_the_top_on_the_structures_mesh": 0.0, "parting_Si5–H8_Å": 1.92, "bonded": "Si to 2 Nb and 1 Si; H to 1 Nb (×2)"}, "after": {"eV_against_the_top_on_the_structures_mesh": -0.23, "parting_Si5–H8_Å": 2.96, "bonded": "Si to 2 Nb and 1 Si; H to 1 Nb; H to 1 Nb and 1 Si"}}, "at_the_top": {"bonds_to_the_slab_Å": {"Si5–Nb(s)": [2.64, 2.77], "Si5–Si(s)": [2.72], "H7–Nb(s)": [1.94], "H8–Nb(s)": [1.83]}, "own_bonds_Å": {"Si1–H2": 1.51, "Si1–H3": 1.49, "Si1–H4": 1.5, "Si1–Si5": 2.36, "Si5–H6": 1.51, "Si5–H7": 1.67}, "bader_charge_e": -0.64, "bader_charges_e": {"Si1": 1.85, "H2": -0.65, "H3": -0.66, "H4": -0.65, "Si5": 1.08, "H6": -0.64, "H7": -0.58, "H8": -0.39}, "work_function_eV": {"the_layer_alone": 3.46, "with_it": 3.74}, "wavenumbers_cm-1": "77i 71 97 105 173 212 241 416 435 461 474 509 753 795 833 900 915 1211 1342 1657 2035 2085 2122 2212", "to_the_nearest_spectators_Å": ["H8–H(l) 1.83", "H6–H(l) 2.06", "H3–H(l) 2.17"], "structure_Å": "Si1 0.00 0.00 2.66; H2 0.90 -0.62 3.69; H3 -1.03 -1.02 2.34; H4 -0.68 1.16 3.33; Si5 1.51 0.76 1.01; H6 2.39 1.37 2.07; H7 0.94 2.28 0.61; H8 2.90 -0.57 0.89; Nb(s) 1.25 2.25 -1.30; Nb(s) 2.65 -0.63 -0.93; Si(s) 3.63 1.76 -0.37; H(l) 3.10 -1.51 2.44; H(l) 4.34 1.27 2.72; H(l) -3.02 -1.82 2.66"}}, "notes": ["In RPBE the reactant lies above the free molecule at this structure, so barriers and rates from that state mean little there."], "doubts": ["Some of these results are doubtful; see the notes after them."], "notes_on_the_results": {"doubts": ["In rev-vdW-DF2 3 of 6 starts of Si2H6* didn't stay as they were. The lowest of those became SiH3SiH2* + H*, 0.27 eV below the given state, which may be short-lived.", "In rev-vdW-DF2 2 of 4 starts of Si2H6* on the clean face didn't stay as they were. The lowest of those became SiH3SiH2* + H*, 0.05 eV above the given state, which may be short-lived.", "On PET-MAD 15 of 40 starts of Si2H6* on the clean face broke up, so it may split as it lands. Its state is only the lowest that stayed whole.", "SiH3SiH2*, with the layer, moves an atom of the slab by about 0.95 Å, so it doesn't simply lie on the face as that was cut.", "In rev-vdW-DF2 1 of 6 starts of SiH3SiH2* didn't stay as they were. The lowest of those became SiH2SiH2* + H*, 0.28 eV above the given state, which may be short-lived.", "In rev-vdW-DF2 1 of 6 starts of SiH3SiH2* on the clean face didn't stay as they were. The lowest of those became SiH2SiH2* + H*, 0.20 eV above the given state, which may be short-lived."]}, "run_times": ["a search for a fragment's layers with the learned potential PET-MAD (195 atoms): 8,173 s on 16 vCPUs (AMD EPYC).", "anneals by molecular dynamics, and relaxations with a learned potential, and not DFT (141 atoms): 118 s on one shared H100.", "relaxations with a learned potential, and not DFT (141 atoms): 2 s on one shared H100.", "rev-vdW-DF2 relaxation of a slab in our DFT code, 5 runs (141 atoms): 140 to 389 s each on 16 vCPUs (AMD EPYC).", "rev-vdW-DF2 single point on a slab in our DFT code, with a search for lower electronic states, 3 runs (141 to 149 atoms): 25 to 388 s each on 16 vCPUs (AMD EPYC, Intel Xeon).", "a search for a fragment's poses with the learned potential PET-MAD (95 atoms): 325 s on 16 vCPUs (AMD EPYC).", "a search for a step's saddles with the learned potential PET-MAD, 2 runs (95 to 149 atoms): 1,016 to 1,695 s each on 16 vCPUs (AMD EPYC, Intel Xeon).", "a search for a fragment's poses among spectators with the learned potential PET-MAD (149 atoms): 1,627 s on 16 vCPUs (Intel Xeon).", "rev-vdW-DF2 search for a saddle and its ends in our DFT code, with the learned potential PET-MAD choosing the steps (149 atoms): 605 s on 16 vCPUs (AMD EPYC).", "r²SCAN+rVV10 single point on a slab in our DFT code, with a search for lower electronic states, 2 runs (141 to 149 atoms): 207 to 477 s each on 16 vCPUs (AMD EPYC, Intel Xeon).", "optB88-vdW single point on a slab in our DFT code, with a search for lower electronic states, 2 runs (141 to 149 atoms): 63 to 76 s each on 16 vCPUs (AMD EPYC).", "RPBE single point on a slab in our DFT code, with a search for lower electronic states, 2 runs (141 to 149 atoms): 71 to 77 s each on 16 vCPUs (AMD EPYC, Intel Xeon).", "rev-vdW-DF2 force constants of an adsorbate by finite differences in our DFT code, 2 runs (149 atoms): 383 to 484 s each on 16 vCPUs (AMD EPYC, Intel Xeon)."]}